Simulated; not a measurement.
{"formula": "Sr2PtHfO6", "space_group": "C2/m", "property": "effective masses", "method": {"name": "r²SCAN without spin–orbit coupling or phonons, as the bare bands' conductivity masses, averaged over each edge's carriers at 300 K", "program": "The DFT code and BoltzTraP2 26.3.1", "known_error": "We have no test on the edges of a gap that may lie between d levels, whose masses depend strongly on the functional."}, "notes": ["A carrier's mass is the harmonic mean over directions.", "The distance to the next band is the least at one k-point, among the states within 0.1 eV of the edge.", "Spin–orbit coupling on its heavy atoms can change the masses markedly.", "Coordinates of k are in the reciprocal axes of the conventional cell.", "The remaining notes are on the crystal's structure and ground state.", "In our tests on compounds of Rh, Ir, Pd, Pt or Au with oxygen or a halogen, the gap in r²SCAN was typically 30 to 50% narrower than HSE06's, which may itself be too wide."], "structure": {"cell": {"a": 9.821, "b": 5.658, "c": 5.724, "beta": 125.46}, "sites": [["Sr", "4i", 0.2515, 0, 0.7564], ["Pt", "2a", 0, 0, 0], ["Hf", "2d", 0, 0.5, 0.5], ["O", "4i", 0.247, 0, 0.3093], ["O", "8j", 0.0334, 0.247, 0.7862]], "relaxed_in": "r²SCAN", "starting_structure": "a calculated one, made by putting other elements into a structure from the Materials Project or the Crystallography Open Database and relaxing it with the learned potential PET-OMat"}, "values": {"electron_mass_mₑ": 0.55, "electron_masses_by_direction_mₑ": {"normal to the bc plane": 0.34, "along c": 0.8, "along b": 0.82}, "electron_density_of_states_mass_mₑ": 1.5, "effective_density_of_conduction_states_at_300_K_per_cm3": 4.6e+19, "conduction_bottom_at": "Γ", "distance_to_the_next_conduction_band_eV": 0.07, "hole_mass_mₑ": 2.6, "hole_masses_by_direction_mₑ": {"along b": 2.3, "at 10° from the normal to the ab plane": 2.5, "at 10° from a": 3.4}, "hole_density_of_states_mass_mₑ": 5.4, "effective_density_of_valence_states_at_300_K_per_cm3": 3.2e+20, "valence_top_at": "zone-boundary point k = (1, 0, 0)", "distance_to_the_next_valence_band_eV": 0.01}, "ground_state": {"method": "r²SCAN", "program": "dft", "energy_above_hull_meV_per_atom": 0, "magnetic_order": "none"}, "run_times": {"this_property": ["r²SCAN single point with band energies (10 atoms, 4×4×4 k-mesh, bands at 113 k-points): 18 s on 4 vCPUs (AMD EPYC).", "r²SCAN single point with band energies, 4 runs (10 atoms, 4×4×4 k-mesh): from 9 s to 12 s (both of those: bands at 320 k-points) on 16 vCPUs (AMD EPYC), summing to 41 s.", "BoltzTraP2, band interpolation and Boltzmann transport (10 atoms, 4 bands, 644 irreducible k-points): 12 s on 4 vCPUs (Intel Xeon).", "Together these used 13 vCPU-minutes."]}}